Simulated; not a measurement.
{"formula": "CsLaTiO4", "space_group": "P2_1/m", "property": "effective masses", "method": {"name": "r²SCAN without spin–orbit coupling or phonons, as the bare bands' conductivity masses, averaged over each edge's carriers at 300 K", "program": "The DFT code and BoltzTraP2 26.3.1", "known_error": "We have no test on bands as narrow as its holes', whose masses depend strongly on the functional, and whose real carriers often hop as small polarons, while in our tests the electrons' masses of 12 semiconductors were 8% off HSE06's."}, "notes": ["A carrier's mass is the harmonic mean over directions.", "The distance to the next band is the least at one k-point, among the states within 0.1 eV of the edge.", "Values are capped at 50 mₑ. A heavier mass is only rough, and the interpolation's noise can make it far too light.", "Coordinates of k are in the reciprocal axes of the conventional cell.", "The remaining notes are on the crystal's structure and ground state.", "In a wide-gap oxide of Ti, V, Nb, Ta, Mo or W, the gap in r²SCAN is typically 0 to 15% below the measured edge of absorption, by our tests."], "values": {"electron_mass_mₑ": 1.0, "electron_masses_by_direction_mₑ": {"along b": 0.76, "at 12° from a": 1.0, "at 12° from the normal to the ab plane": 1.6}, "electron_density_of_states_mass_mₑ": 0.94, "effective_density_of_conduction_states_at_300_K_per_cm3": 2.3e+19, "conduction_bottom_at": "Γ", "distance_to_the_next_conduction_band_eV": 0.15, "hole_mass_mₑ": 15, "hole_masses_by_direction_mₑ": {"along b": 7.9, "at 4° from a": 16, "at 4° from the normal to the ab plane": "over 50"}, "hole_density_of_states_mass_mₑ": 19, "effective_density_of_valence_states_at_300_K_per_cm3": 2.1e+21, "valence_top_at": "near k = (0.12, 0.19, 0.4)", "distance_to_the_next_valence_band_eV": 0.0}, "structure": {"cell": {"a": 6.195, "b": 6.121, "c": 8.073, "beta": 107.85}, "sites": [["Cs", "2e", 0.1973, 0.25, 0.4292], ["La", "2e", 0.2907, 0.25, 0.951], ["Ti", "2e", 0.7531, 0.25, 0.8429], ["O", "2e", 0.9408, 0.25, 0.7092], ["O", "2e", 0.9552, 0.25, 0.0537], ["O", "4f", 0.4441, 0.5221, 0.168]], "relaxed_in": "r²SCAN", "starting_structure": "a calculated one from the Alexandria database"}, "ground_state": {"method": "r²SCAN", "program": "dft", "energy_above_hull_meV_per_atom": 76, "magnetic_order": "none"}, "notes_on_the_results": {"notes": ["Holes, whose edge lies at a point near k = (0.12, 0.19, 0.4): 7.92 mₑ along b, 16.4 at 4° from a and 80 at 4° from the normal to the ab plane, with a harmonic mean of 15.0. Their density-of-states mass, with all bands and valleys, is 19.3 mₑ. At the edge's own wavevector, the next band lies 0.14 eV lower. Among the states within 0.1 eV of the edge, that vertical distance falls to zero."]}, "run_times": {"this_property": ["r²SCAN single point with band energies, 5 runs (14 atoms, 36 k-points): from 6 s (bands at 56 k-points) to 20 s (bands at 320 k-points) on 16 vCPUs (Intel Xeon), summing to 69 s.", "r²SCAN single point with band energies (14 atoms, 36 k-points, bands at 1 k-point): 11 s on 4 vCPUs (Intel Xeon).", "BoltzTraP2, band interpolation and Boltzmann transport (14 atoms, 11 bands, 500 irreducible k-points): 8 s on 4 vCPUs (Intel Xeon).", "Together these used 20 vCPU-minutes."]}}